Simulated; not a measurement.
{"step": "Zr(MeCp)2* → Zr(cyclo[C(CH3)CHCCHCH])(MeCp)* + H*", "abbreviations": {"MeCp": "methylcyclopentadienyl, C6H7"}, "face": "D0₂₃-ZrAl₃(110)", "about": "Part of a network of reactions for the thermal atomic layer deposition of ZrAl3 on itself. The slab was cut from the crystal at rev-vdW-DF2's lattice (a = 4.007, c = 17.296 Å), and is 8.6 Å thick, with its lowest 57% of atoms held and Al outermost. In rev-vdW-DF2 it had the lowest surface energy of 26 endings of 5 low-index faces that aren't polar, each in its smallest cell, at chemical potentials midway between those of the film's equilibria with its two neighbouring solids. In rev-vdW-DF2's tests of this slab with Cl, CO and an adatom, a finer k-mesh than the energies' moved an energy of adsorption by up to 0.03 eV (1.9%), a wider cell (where the site was the same) by 0.01 eV (0.7%), and more held layers by 0.05 eV (3.6%), where the percentages are of those energies' mean size. The film is taken to be this form of the crystal, though it may grow in another, or be amorphous.", "method": "Plane-wave PAW DFT in our DFT code. rev-vdW-DF2 made the structures and vibrations, from starts that learned potentials proposed, and r²SCAN+rVV10, optB88-vdW and RPBE are single points on those structures. optB88-vdW is close kin to rev-vdW-DF2, so their agreement shows little, and RPBE has no dispersion, so it binds large fragments too weakly. A star marks what is adsorbed. Each fragment is alone in its cell on a clean face, where a film that grows is crowded and rough. Energies are electronic, with no zero-point energy unless they say so. The slab is Al110Zr30, with its lowest 80 atoms held, in a cell of 2.45 nm² by 27.5 Å, with a dipole correction. Its k-mesh is 2×2 shifted for structures and 2×2 shifted for energies, which are extrapolated from a Gaussian smearing of 0.2 eV. Each energy had a search for lower electronic states. rev-vdW-DF2's also tested for a magnet, and the other methods have spin only where it found one. Wavenumbers are with the slab held still, so by the reduced mass the stretch of a bond to one of its atoms is too low, by up to about half where that atom is much the lighter. Reactants and products are each at their lowest found, and apart, from runs that aren't among those timed here. Atoms count as bonded within 1.22 times the sum of their covalent radii plus 0.1 Å, and hollows of different stacking aren't told apart.", "search": "The learned potential PET-MAD began 18 scans and 40 guesses with the bonds half made, and refined the lowest, which it also tried at 24 other places. Another learned potential climbed from 32 copies of the lowest tops. DFT tried 4 of the lowest paths, and a lower one may exist. Moves between sites and conformers are taken to be faster than the step. One calculator jumped between all these structures, which is the likely cause of any warning on its trajectory's energy.", "known_errors": ["Against 15 barriers of small molecules on Ru, Rh, Ir and NiAl, derived from measurements (three are those of functionals that match molecular beams, one of them RPBE), the mean absolute error was 0.41 eV (46% of the mean size) in rev-vdW-DF2, 0.50 (55%) in r²SCAN+rVV10, 0.35 (39%) in optB88-vdW and 0.16 (18%) in RPBE. On average rev-vdW-DF2 put the 7 from the gas 0.56 eV (77%) too low, the 5 splittings on the surface 0.29 eV (31%) too low and the 3 recombinations 0.28 eV (22%) too high. In rev-vdW-DF2, 29 differences between them of over 0.2 eV (0.87 on average) were 58% off, and 86% had the right sign. So rev-vdW-DF2 missed our pass mark (0.2 eV and 25%, with differences under 50% off and 85% right in sign). RPBE met it. Trends between faces are barely tested. No measured case had a halogen, a precursor or a large ligand, or was on Mo or a silicide.", "In all 26 whole reactions that were checked against tabulated enthalpies (of metal halides, carbonyls and RuO₄), all four methods put the way from the gaseous precursor to the film too far uphill, by a mean 1.6 to 1.9 eV a molecule (47% to 57% of the mean size). Their spread doesn't show this error, and how it's shared among the steps is unknown.", "A random 162 steps were searched again on PET-MAD alone, about three times as hard and from another seed. In rev-vdW-DF2 its top was over 0.1 eV lower (about 14% of a typical barrier) in 24, and that much higher in 11. Only 10 of the lower ones were converged saddles that lead to the products, and those were at most 0.5 eV lower.", "As a test of the program alone, VASP made r²SCAN+rVV10 single points on the same structures for 1099 steps of smaller fragments without spin. Its barriers differed from our DFT code's by a mean 0.004 eV (0.6% of their mean size), and by at most 0.03."], "outcome": "The top is a saddle that was converged on DFT's forces, with a negative curvature along its mode. DFT relaxations from its two sides gave the structures before and after it. Those could stop at 0.05 eV/Å, so either may be a shelf and no true minimum.", "top_above_the_reactants_eV": {"rev-vdW-DF2": 0.71, "r²SCAN+rVV10": 0.79, "optB88-vdW": 0.76, "RPBE": 0.82, "range": "0.11 eV, 14% of their mean size (0.08 eV without RPBE)"}, "reaction_energy_eV": {"rev-vdW-DF2": -0.34, "r²SCAN+rVV10": -0.36, "optB88-vdW": -0.35, "RPBE": -0.37, "range": "0.03 eV, 8% of their mean size (0.02 eV without RPBE)", "signs": "agree"}, "rates": {"about": "By transition-state theory, at kT/h over the highest in free energy of the top and the two sides, with no tunnelling, diffusion or count of equivalent paths. Where two fragments meet, a constant is per site, and is to be multiplied by both coverages. The adsorbate's atoms vibrate harmonically on a rigid slab, with imaginary modes and those under 50 cm⁻¹ raised to that, which understates the entropy of what is loosely bound.", "°C": [200, 300, 400], "forward": {"rev-vdW-DF2_zero_point_change_to_the_top_eV": -0.15, "rev-vdW-DF2_prefactor_over_the_top_at_300_°C_per_s": "1.1e+13", "log10_rate_constant_per_s": {"rev-vdW-DF2": [7.0, 8.1, 8.9], "r²SCAN+rVV10": [6.2, 7.4, 8.3], "optB88-vdW": [6.4, 7.6, 8.5], "RPBE": [5.8, 7.1, 8.1], "range": [1.2, 1.0, 0.8], "range_without_RPBE": [0.8, 0.7, 0.6]}}, "backward": {"rev-vdW-DF2_zero_point_change_to_the_top_eV": -0.02, "rev-vdW-DF2_prefactor_over_the_top_at_300_°C_per_s": "1.0e+13", "log10_rate_constant_per_s": {"rev-vdW-DF2": [2.0, 3.9, 5.3], "r²SCAN+rVV10": [0.9, 3.1, 4.6], "optB88-vdW": [1.3, 3.4, 4.9], "RPBE": [0.5, 2.7, 4.3], "range": [1.5, 1.2, 1.0], "range_without_RPBE": [1.1, 0.8, 0.7]}}}, "in_rev-vdW-DF2": {"apart": {"Zr(MeCp)2*": "Zr to 5 Al; C to 1 Al", "Zr(cyclo[C(CH3)CHCCHCH])(MeCp)*": "Zr to 5 Al; C to 1 Al (×4)", "H*": "H to 2 Al"}, "along_the_path": {"before": {"eV_against_the_top_on_the_structures_mesh": -0.34, "parting_C11–H12_Å": 1.12, "bonded": "Zr to 5 Al; C to 1 Al (×2)"}, "top": {"eV_against_the_top_on_the_structures_mesh": 0.0, "parting_C11–H12_Å": 1.42, "bonded": "Zr to 5 Al; C to 1 Al (×3)"}, "after": {"eV_against_the_top_on_the_structures_mesh": -1.09, "parting_C11–H12_Å": 2.82, "bonded": "Zr to 5 Al; C to 1 Al (×3); H to 1 Al"}}, "at_the_top": {"bonds_to_the_slab_Å": {"Zr1–Al(s)": [2.86, 2.86, 2.91, 2.94, 3.03], "C7–Al(s)": [2.39], "C9–Al(s)": [2.33], "C11–Al(s)": [2.17]}, "own_bonds_Å": {"C2–C6": 1.49, "C6–C7": 1.42, "C7–C9": 1.43, "Zr1–C11": 2.46, "C9–C11": 1.47, "Zr1–H12": 1.92, "C6–C13": 1.4, "C11–C13": 1.46, "Zr1–C19": 2.57, "C15–C19": 1.5, "Zr1–C20": 2.52, "C19–C20": 1.43, "Zr1–C22": 2.5, "C20–C22": 1.43, "Zr1–C24": 2.51, "C22–C24": 1.42, "Zr1–C26": 2.53, "C19–C26": 1.42, "C24–C26": 1.42}, "bader_charge_e": -0.57, "bader_charges_e": {"Zr1": 1.33, "C2": 0.03, "C6": -0.01, "C7": -0.24, "C9": -0.32, "C11": -0.66, "C13": -0.12, "C15": 0.03, "C19": -0.12, "C20": -0.18, "C22": -0.15, "C24": -0.13, "C26": -0.17}, "work_function_eV": {"clean": 4.21, "with_it": 3.95}, "largest_move_of_a_slab_atom_Å": 0.35, "wavenumbers_cm-1": "984i 40 53 55 65 68 77 97 110 135 162 168 182 194 213 246 289 300 316 322 332 350 575 593 596 602 627 628 712 758 764 772 777 807 822 831 838 870 919 937 961 968 985 1003 1005 1017 1029 1034 1058 1127 1200 1217 1226 1235 1305 1339 1349 1354 1355 1378 1393 1424 1424 1429 1435 1472 1474 1635 2877 2914 2968 2972 2989 3020 3055 3097 3105 3110 3121 3142 3155", "structure_Å": "Zr1 0.00 0.00 1.37; C2 5.32 1.69 3.28; H3 5.92 2.22 2.51; H4 6.03 1.17 3.94; H5 4.78 2.45 3.86; C6 4.38 0.73 2.63; C7 4.72 -0.56 2.13; H8 5.63 -1.10 2.36; C9 3.56 -1.12 1.51; H10 3.41 -2.19 1.38; C11 2.44 -0.17 1.61; H12 1.48 -1.20 1.66; C13 3.03 0.95 2.33; H14 2.50 1.89 2.55; C15 -2.55 2.24 2.85; H16 -3.15 2.40 3.76; H17 -3.25 2.01 2.03; H18 -2.05 3.19 2.61; C19 -1.56 1.14 3.07; C20 -1.84 -0.26 3.09; H21 -2.80 -0.71 2.87; C22 -0.68 -0.94 3.59; H23 -0.60 -2.01 3.75; C24 0.31 0.04 3.87; H25 1.31 -0.16 4.24; C26 -0.22 1.31 3.53; H27 0.28 2.27 3.65; Al(s) 0.12 -0.15 -1.48; Al(s) 0.25 -2.65 0.21; Al(s) -2.21 -1.24 0.04; Al(s) 2.37 1.04 -0.20; Al(s) 0.02 2.47 -0.22; Al(s) 4.99 -0.54 -0.24"}}, "notes": ["Whatever has over nine atoms other than H is in a wider cell than the rest. Each energy is taken against its own cell's clean slab."], "doubts": ["Some of these results are doubtful; see the notes after them."], "notes_on_the_results": {"doubts": ["Zr(cyclo[C(CH3)CHCCHCH])(MeCp)* has a ring that lies on the slab, and holds its Zr by only one carbon, so it's well on the way to splitting."]}, "run_times": ["a search for a fragment's poses with the learned potential PET-MAD (167 atoms): 1,295 s on 16 vCPUs (Intel Xeon).", "a search for a step's saddles with the learned potential PET-MAD (167 atoms): 1,490 s on 16 vCPUs (Intel Xeon).", "rev-vdW-DF2 search for a saddle and its ends in our DFT code, with the learned potential PET-MAD choosing the steps, 2 runs (167 atoms): 736 to 2,985 s each on 16 vCPUs (AMD EPYC, Intel Xeon).", "rev-vdW-DF2 relaxation of a slab in our DFT code (140 atoms): 65 s on 16 vCPUs (AMD EPYC).", "rev-vdW-DF2 single point on a slab in our DFT code, with a search for lower electronic states, 3 runs (140 to 167 atoms): 54 to 608 s each on 16 vCPUs (AMD EPYC).", "r²SCAN+rVV10 single point on a slab in our DFT code, with a search for lower electronic states, 2 runs (140 to 167 atoms): 318 to 389 s each on 16 vCPUs (Intel Xeon).", "optB88-vdW single point on a slab in our DFT code, with a search for lower electronic states, 2 runs (140 to 167 atoms): 87 to 120 s each on 16 vCPUs (Intel Xeon).", "RPBE single point on a slab in our DFT code, with a search for lower electronic states, 2 runs (140 to 167 atoms): 33 to 118 s each on 16 vCPUs (AMD EPYC, Intel Xeon).", "searches for saddles and their ends with a learned potential, and not DFT (167 atoms): 28 s on one shared H100.", "rev-vdW-DF2 force constants of an adsorbate by finite differences in our DFT code, 5 runs (167 atoms): 1,016 to 4,101 s each on 16 vCPUs (AMD EPYC, Intel Xeon)."]}